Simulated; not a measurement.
{"material": "amorphous SiO₂/largely crystalline HfO₂ with an oxide layer of 50% P and 50% Yb, at 3.6×10¹⁴ cations/cm²", "family": "thinner and thicker dipole layers between amorphous silica and largely crystalline hafnia", "design": {"dopant": "P", "codopant": "Yb", "share": 50, "cations": 4}, "added_cations_1e14_per_cm2": {"P": 1.81, "Yb": 1.81}, "method": "Learned potentials made this structure. NEP89 quenched the two films, and PET-MAD relaxed them, and then, with every mass set to 25 u, melted the middle of the stack at 5000 K, held it at 3200 K for 4.5 ps, cooled it to 1400 K in 9 ps and then to 100 K, and relaxed it. r²SCAN in VASP at 420 eV (PAW, Γ point, dipole correction) then relaxed it for up to 12 steps, towards 0.12 eV/Å. Atoms tagged 0 stayed where the potentials put them, and those tagged 2 moved as one body. A threshold shift is the vacuum step of a blank, which is the same stack with a layer of HfO₂, less this stack's. The learned potential is poor for open 4f shells, so it melted Lu in place of Yb, and only the DFT relaxation tells the two apart. There Yb is trivalent, with its 4f electrons held in the core, so their levels are left out of the gap. In trials with P alone, at eight cations a cell, no chain of bonds joined the silica to the hafnia in 3 of 16 cells. The shift of such a cell is that of two separate faces with the oxide between them, and not of a bonded gate stack. Our DFT code has no PAW file of Eu, Gd or Yb with 4f in the core, so VASP calculated these cells. The undoped ones are our DFT code's. The blank's layer has as many cations as this one. What HSE06 adds to the blank is taken from a blank with eight. No cell was tested for whether bonds still join the silica to the hafnia.", "check_against_measurements": "At this dose the method failed its check. With La, Al and Y, mean shifts from the blank were 0.165 V off, where predicting no shift gives 0.166, though the three came out in the measured order. From the stack with no layer, which wasn't the check's zero, they were 0.05 V off. The measured values were interpolated or scaled from other doses, and the other elements and quantities are unchecked at this one. No measured shift was compared for P. No measured shift was compared for Yb.", "limits": "There is no silicon channel, gate metal or fixed charge, and the layer was put at the interface by hand. The potentials have no explicit long-range electrostatics. PET-MAD's energies favour large dipoles more than r²SCAN's do, so it probably exaggerates differences between layers. The slab's free faces can set its gap. The melt's height is fixed by an assumed volume for each oxide, which the added thickness mostly repeats.", "note": "This is one small glass. Its step scatters from glass to glass by 0.6 to 1.2 V, depending on the layer, so only the mean of many is a prediction. A state's shares are of its weight inside VASP's PAW spheres, and another division would give other shares.", "zero_of_the_shifts": "The blank only adds HfO₂ to HfO₂, which should shift nothing, yet its vacuum step lies 0.21 ± 0.05 V from that of the stack with no layer, for an unknown cause. So the zero of these shifts is unsure by about that much, and those from the blank were mostly more negative than the measured ones. This layer's mean shift is negative from the blank and positive from the stack with no layer, so the calculation doesn't show which way it moves a threshold.", "threshold_shift_of_all_cells_V": {"mean": -0.205, "standard_error": 0.078, "cells": 126, "mean_from_the_stack_with_no_layer": 0.014}, "r2SCAN": {"vacuum_step_hafnia_less_silica_eV": -0.48, "slab_gap_eV": 3.757, "highest_filled_state_shares": {"Si": 0.0, "O": 0.94, "Hf": 0.06, "Yb": 0.0, "P": 0.0}, "lowest_empty_state_shares": {"Si": 0.0, "O": 0.17, "Hf": 0.7, "Yb": 0.12, "P": 0.0}, "threshold_shift_V": -1.46, "largest_force_left_eV_per_angstrom": 0.059, "dopants": {"P": {"effective_coordination_number": 3.94, "oxygen_bond_angstrom": 1.538, "share_of_its_oxygens_on_Si": 0.12, "share_of_its_oxygens_on_Hf": 0.75}, "Yb": {"effective_coordination_number": 5.18, "oxygen_bond_angstrom": 2.194, "share_of_its_oxygens_on_Si": 0.4, "share_of_its_oxygens_on_Hf": 0.6}}, "Si_O_Si_bridges": 44, "oxygens_on_one_Si": 8, "O_O_bonds": 0}, "structure_from_the_learned_potentials": {"cell_angstrom": [10.5, 10.5, 28.0], "elements": "Si O O Si O O O O O O O O O O Si O O O O Si O Si O Si O O O Si O O Si O Si Si O O O O O Si O O Si Si Si Si Si O O O O O O Si Si O O O Si Si Si Si O O O O O O Si Si O O O O O Hf O O Hf Hf O O O Hf Hf O Hf O Hf O O Hf O O O O O O O O O O Hf Hf O Hf O Hf Hf Hf O O Hf O O O O O O O O Hf O O O O O O Hf O O Hf O Hf Hf O Hf O Hf Hf Hf O O O O O O O O Yb P O P Yb O O", "tags": "011000001100101101111111010100100110011011101011111001101100001100000110122221121212221222111222221221211121111121112211121121211222111122212122111111111111", "positions_angstrom": [[5.218, 5.362, 7.888], [1.299, 5.955, 11.32], [8.088, 3.687, 9.32], [4.324, 3.213, 6.0], [1.137, 1.319, 5.815], [6.629, 0.207, 6.018], [0.399, 10.289, 7.97], [4.559, 6.758, 7.33], [1.534, 5.6, 8.741], [7.071, 0.965, 15.154], [2.836, 3.386, 5.358], [2.194, 7.564, 6.545], [0.829, 8.066, 9.793], [7.838, 1.337, 8.135], [1.593, 3.942, 8.941], [9.62, 5.953, 9.859], [4.456, 1.588, 6.128], [9.044, 9.331, 9.577], [6.365, 6.926, 11.401], [9.8, 4.364, 14.644], [5.457, 5.471, 9.438], [4.291, 9.926, 9.323], [3.285, 0.376, 10.217], [5.778, 2.596, 11.672], [0.028, 6.51, 5.397], [7.321, 3.64, 16.838], [10.154, 7.907, 7.55], [0.676, 6.456, 9.891], [5.563, 3.87, 5.123], [4.366, 4.037, 7.422], [1.735, 2.987, 13.406], [4.326, 9.26, 6.177], [7.028, 4.199, 5.825], [9.364, 4.608, 8.953], [10.082, 10.048, 11.889], [3.38, 8.829, 8.542], [7.637, 2.713, 6.034], [5.317, 9.128, 10.27], [4.334, 1.887, 12.029], [1.472, 2.885, 6.094], [3.87, 6.046, 11.43], [7.505, 9.387, 11.662], [6.122, 8.55, 11.545], [0.607, 7.782, 6.227], [2.621, 5.036, 11.425], [0.201, 0.11, 6.348], [8.766, 10.143, 10.963], [5.625, 4.234, 11.69], [0.23, 3.494, 13.611], [6.766, 2.239, 12.826], [5.19, 8.716, 12.841], [1.792, 2.91, 7.686], [9.182, 0.542, 6.037], [5.413, 5.673, 11.023], [7.688, 2.1, 9.542], [9.522, 5.233, 7.447], [6.183, 2.153, 10.151], [2.601, 3.87, 10.258], [10.381, 8.952, 8.783], [7.81, 1.194, 6.533], [5.103, 0.162, 6.57], [3.623, 8.076, 7.116], [0.074, 3.586, 9.37], [8.548, 1.211, 10.596], [5.194, 0.178, 8.177], [0.514, 9.245, 5.513], [6.644, 5.122, 7.12], [0.252, 3.848, 5.621], [9.777, 5.136, 5.859], [3.09, 0.911, 11.748], [10.367, 5.93, 14.606], [8.309, 4.967, 5.138], [2.336, 5.487, 16.612], [5.513, 8.458, 21.052], [5.514, 5.74, 20.867], [2.016, 6.994, 22.449], [2.015, 5.74, 20.867], [4.149, 0.528, 14.76], [8.739, 3.398, 18.161], [5.511, 1.738, 22.441], [7.607, 1.71, 18.773], [3.761, 0.446, 22.805], [5.591, 0.142, 16.943], [7.262, 9.576, 21.338], [0.263, 4.331, 21.355], [2.01, 3.214, 21.059], [0.67, 9.694, 13.463], [7.259, 2.886, 22.875], [9.01, 1.739, 22.443], [9.012, 3.217, 21.062], [1.958, 8.32, 14.268], [1.959, 5.485, 18.71], [9.869, 1.643, 17.705], [7.262, 8.14, 22.871], [2.006, 0.49, 20.854], [9.017, 5.745, 20.874], [9.009, 0.492, 20.854], [2.015, 8.461, 21.051], [2.167, 1.236, 17.329], [0.26, 2.885, 22.876], [5.511, 0.488, 20.853], [2.03, 7.546, 18.295], [3.762, 4.328, 21.348], [2.177, 9.676, 18.438], [10.091, 3.691, 16.13], [5.786, 0.66, 18.918], [3.764, 8.142, 22.87], [2.124, 7.49, 16.195], [0.648, 1.901, 16.191], [6.158, 6.814, 15.52], [7.192, 9.686, 19.25], [4.051, 7.213, 15.217], [5.513, 6.992, 22.45], [8.059, 9.898, 16.824], [3.953, 9.958, 19.186], [3.708, 4.602, 19.051], [7.259, 0.444, 22.81], [3.766, 5.697, 22.822], [0.353, 0.557, 14.83], [5.615, 5.968, 17.154], [4.829, 2.26, 18.215], [3.764, 9.577, 21.334], [7.263, 4.339, 19.221], [0.264, 4.432, 18.968], [7.264, 5.697, 22.828], [5.705, 5.279, 14.421], [9.014, 8.463, 21.06], [0.226, 9.763, 19.08], [8.9, 0.074, 18.663], [5.513, 3.213, 21.056], [0.271, 5.698, 22.831], [2.009, 1.738, 22.442], [2.795, 9.337, 16.573], [5.608, 4.216, 18.093], [3.967, 1.557, 16.388], [4.728, 3.356, 15.949], [0.264, 9.579, 21.336], [0.258, 0.444, 22.811], [9.016, 6.996, 22.456], [3.907, 9.168, 14.222], [7.262, 4.331, 21.353], [6.214, 8.984, 15.306], [3.76, 2.886, 22.871], [0.268, 8.142, 22.87], [9.73, 8.311, 14.039], [2.651, 4.313, 12.941], [2.702, 10.1, 12.676], [2.292, 2.729, 14.943], [1.808, 1.858, 12.257], [3.686, 4.9, 14.97], [6.819, 10.251, 15.989], [0.052, 7.662, 16.315], [9.666, 7.254, 15.132], [6.737, 3.159, 14.688], [8.237, 6.941, 15.545], [8.323, 4.343, 14.193]]}, "structure_after_r2SCAN": {"cell_angstrom": [10.5, 10.5, 28.0], "elements": "Si O O Si O O O O O O O O O O Si O O O O Si O Si O Si O O O Si O O Si O Si Si O O O O O Si O O Si Si Si Si Si O O O O O O Si Si O O O Si Si Si Si O O O O O O Si Si O O O O O Hf O O Hf Hf O O O Hf Hf O Hf O Hf O O Hf O O O O O O O O O O Hf Hf O Hf O Hf Hf Hf O O Hf O O O O O O O O Hf O O O O O O Hf O O Hf O Hf Hf O Hf O Hf Hf Hf O O O O O O O O Yb P O P Yb O O", "tags": "011000001100101101111111010100100110011011101011111001101100001100000110122221121212221222111222221221211121111121112211121121211222111122212122111111111111", "positions_angstrom": [[5.218, 5.362, 7.888], [1.342, 5.963, 11.305], [8.118, 3.678, 9.332], [4.324, 3.213, 6.0], [1.137, 1.319, 5.815], [6.629, 0.207, 6.018], [0.399, 10.289, 7.97], [4.559, 6.758, 7.33], [1.543, 5.609, 8.72], [7.351, 0.832, 15.028], [2.836, 3.386, 5.358], [2.194, 7.564, 6.545], [0.855, 8.072, 9.774], [7.838, 1.337, 8.135], [1.616, 3.952, 8.935], [9.641, 5.966, 9.854], [4.456, 1.588, 6.128], [9.076, 9.324, 9.616], [6.431, 6.903, 11.392], [10.014, 4.282, 14.656], [5.503, 5.465, 9.426], [4.332, 9.892, 9.329], [3.354, 0.333, 10.246], [5.838, 2.59, 11.669], [0.028, 6.51, 5.397], [7.607, 3.402, 16.827], [10.154, 7.907, 7.55], [0.699, 6.462, 9.886], [5.563, 3.87, 5.123], [4.366, 4.037, 7.422], [1.87, 2.98, 13.34], [4.326, 9.26, 6.177], [7.028, 4.199, 5.825], [9.38, 4.615, 8.96], [10.133, 10.027, 11.96], [3.38, 8.829, 8.542], [7.637, 2.713, 6.034], [5.383, 9.085, 10.243], [4.448, 1.814, 12.073], [1.472, 2.885, 6.094], [3.914, 6.094, 11.376], [7.554, 9.381, 11.68], [6.185, 8.529, 11.537], [0.607, 7.782, 6.227], [2.68, 5.064, 11.394], [0.201, 0.11, 6.348], [8.829, 10.142, 11.011], [5.591, 4.217, 11.664], [0.362, 3.46, 13.53], [6.901, 2.296, 12.771], [5.255, 8.692, 12.828], [1.792, 2.91, 7.686], [9.182, 0.542, 6.037], [5.453, 5.672, 11.01], [7.732, 2.087, 9.554], [9.522, 5.233, 7.447], [6.224, 2.136, 10.15], [2.651, 3.896, 10.224], [10.381, 8.952, 8.783], [7.81, 1.194, 6.533], [5.103, 0.162, 6.57], [3.623, 8.076, 7.116], [0.099, 3.6, 9.374], [8.612, 1.199, 10.593], [5.194, 0.178, 8.177], [0.514, 9.245, 5.513], [6.644, 5.122, 7.12], [0.252, 3.848, 5.621], [9.777, 5.136, 5.859], [3.184, 0.866, 11.774], [10.597, 5.842, 14.649], [8.309, 4.967, 5.138], [2.636, 5.356, 16.572], [5.954, 8.274, 20.974], [5.955, 5.555, 20.789], [2.457, 6.809, 22.371], [2.456, 5.556, 20.789], [4.379, 0.432, 14.769], [9.083, 3.205, 18.089], [5.952, 1.554, 22.362], [8.023, 1.521, 18.738], [4.202, 0.261, 22.727], [5.972, -0.016, 16.876], [7.703, 9.391, 21.26], [0.704, 4.146, 21.277], [2.451, 3.029, 20.98], [0.786, 9.595, 13.484], [7.7, 2.701, 22.797], [9.45, 1.554, 22.365], [9.453, 3.032, 20.984], [2.104, 8.243, 14.285], [2.372, 5.331, 18.672], [10.287, 1.506, 17.696], [7.703, 7.955, 22.793], [2.447, 0.305, 20.776], [9.458, 5.56, 20.795], [9.45, 0.307, 20.776], [2.456, 8.276, 20.973], [2.556, 1.11, 17.274], [0.701, 2.7, 22.798], [5.952, 0.303, 20.775], [2.398, 7.399, 18.249], [4.203, 4.144, 21.269], [2.581, 9.51, 18.412], [10.359, 3.549, 16.107], [6.224, 0.458, 18.855], [4.205, 7.957, 22.792], [2.368, 7.345, 16.18], [1.029, 1.804, 16.177], [6.39, 6.702, 15.497], [7.637, 9.51, 19.176], [4.277, 7.115, 15.178], [5.954, 6.807, 22.372], [8.444, 9.844, 16.716], [4.382, 9.781, 19.102], [4.108, 4.42, 19.003], [7.7, 0.259, 22.732], [4.207, 5.512, 22.744], [0.63, 0.457, 14.86], [5.938, 5.807, 17.121], [5.291, 2.094, 18.201], [4.204, 9.392, 21.256], [7.683, 4.187, 19.16], [0.729, 4.261, 18.938], [7.704, 5.512, 22.75], [5.932, 5.168, 14.405], [9.454, 8.278, 20.982], [0.644, 9.602, 19.024], [9.326, -0.09, 18.59], [5.954, 3.028, 20.978], [0.712, 5.513, 22.752], [2.45, 1.554, 22.364], [3.115, 9.181, 16.52], [5.994, 4.074, 18.094], [4.374, 1.392, 16.44], [4.981, 3.202, 15.906], [0.705, 9.394, 21.258], [0.699, 0.259, 22.733], [9.456, 6.811, 22.378], [4.013, 9.1, 14.247], [7.703, 4.146, 21.274], [6.603, 8.837, 15.236], [4.201, 2.701, 22.793], [0.708, 7.957, 22.791], [9.903, 8.211, 14.101], [2.764, 4.319, 12.882], [2.788, 10.079, 12.729], [2.47, 2.732, 14.845], [1.923, 1.851, 12.195], [3.927, 4.748, 14.927], [7.182, 10.118, 15.886], [0.3, 7.557, 16.351], [9.883, 7.15, 15.195], [6.975, 3.053, 14.693], [8.472, 6.806, 15.618], [8.52, 4.3, 14.257]]}, "run_times": ["melt and quench of 2 cells with the learned potential PET-MAD, 64 runs (156 atoms): 1,892 to 5,159 s each on 4 vCPUs (AMD EPYC, Intel Xeon).", "r²SCAN relaxation in VASP, 128 runs (156 atoms): 728 to 9,802 s each on 16 vCPUs (AMD EPYC, Intel Xeon).", "HSE06 single point in VASP, 4 runs (156 atoms): 1,035 to 1,265 s each on 16 vCPUs (AMD EPYC, Intel Xeon)."]}